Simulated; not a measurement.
{"formula": "Rb2CaNiCl6", "space_group": "R-3m", "property": "magnetic ground state among collinear orders", "method": {"name": "r²SCAN+U+rVV10 (U = 2.4 eV on Ni)", "program": "dft", "known_error": "On oxides and halides with a U in our tests, it told rightly whether a magnet has a net moment or is an antiferromagnet in 158 of 184, missed measured ordered moments by 0.3 μB on average, and gave an order to 10 of 11 that really have none. Its competing phases and elements may have used any of our builds. Put on one zero, their energies agreed within 0.13 meV per atom in nine of ten, but about one magnetic run in fifty ended in another state."}, "notes": ["The moments are spins alone, and a site's is that within a sphere whose radius is about 0.4 of its atom's shortest bond.", "A label such as Ni1 counts that element's sites, in the structure's order.", "In our tests on five chlorides and bromides, the gap in r²SCAN with a U was up to 1.5 eV too narrow."], "caution": "Some of these results are doubtful; see the notes after them.", "structure": {"cell": {"a": 7.132, "c": 36.415}, "sites": [["Rb", "6c", 0, 0, 0.1289], ["Rb", "6c", 0, 0, 0.2925], ["Ca", "6c", 0, 0, 0.413], ["Ni", "3a", 0, 0, 0], ["Ni", "3b", 0, 0, 0.5], ["Cl", "18h", 0.1575, 0.8425, 0.0383], ["Cl", "18h", 0.1622, 0.8378, 0.4617]], "relaxed_in": "r²SCAN+U+rVV10 (U = 2.4 eV on Ni)", "starting_structure": "a calculated one from the Alexandria database"}, "values": {"magnetic_order": "antiferromagnetic", "kind_of_order_is_decided_in_this_method": true, "net_moment_μB_per_formula_unit": 0.0, "site_moments_μB": {"Ni1": [1.69, -1.69], "Ni2": [1.68, -1.68], "Cl1": [0.04, -0.04], "Cl2": [0.04, -0.04]}, "list_of_orders": [{"order": "the ground state's order (spins opposed in 2/3 of the Ni1–Ni1 pairs at 7.13 Å, 2/3 of the Ni2–Ni2 pairs at 7.13 Å and 1/3 of the Ni1–Ni2 pairs at 7.33 Å)", "energy_meV_per_magnetic_atom": -0.9}, {"order": "spins opposed in 2/3 of the Ni1–Ni1 pairs at 7.13 Å, 2/3 of the Ni2–Ni2 pairs at 7.13 Å and half of the Ni1–Ni2 pairs at 7.33 Å", "energy_meV_per_magnetic_atom": -0.9}, {"order": "spins opposed in 2/3 of the Ni1–Ni1 pairs at 7.13 Å, 2/3 of the Ni2–Ni2 pairs at 7.13 Å and 2/3 of the Ni1–Ni2 pairs at 7.33 Å", "energy_meV_per_magnetic_atom": -0.9}, {"order": "parallel spins", "energy_meV_per_magnetic_atom": 0}]}, "ground_state": {"method": "r²SCAN+U+rVV10", "program": "dft", "energy_above_hull_meV_per_atom": 33}, "notes_on_the_results": {"notes": ["By their coarse meshes of k-points, the list's energies can be several meV off.", "Spins are opposed in 2/3 of the Ni1–Ni1 pairs at 7.13 Å and in 2/3 of the Ni2–Ni2 pairs at 7.13 Å. The spins form alternating (012) layers, 5.8 Å apart. With its spins parallel, the net moment is 2.00 μB per formula unit, which counts the spin outside the spheres too. The spins lie 7.1 Å or more apart and hardly couple, so they would be paramagnetic at all but the lowest temperatures.", "This is the lowest state found from eight collinear starts. The list's distances and energies, per Ni, are from rougher runs with fewer k-points, on the structure relaxed from parallel spins. With the full k-points, and relaxed only where that promised a gain, this state lies 0.9 meV per Ni below parallel spins. Relaxing this order promised next to no gain, so its structure is the one to which the parallel start relaxed. The list leaves out further states, from −0.1 up."]}}